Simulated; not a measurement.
{"formula": "IrV2S4", "space_group": "C2/m", "property": "magnetic ground state among collinear orders", "method": {"name": "r²SCAN", "program": "dft", "known_error": "On metals of V to Ni other than oxides and halides in our tests, it told rightly whether a magnet has a net moment or is an antiferromagnet in 82 of 96, made strong magnets' net moments 14% too large on average, and gave moments to 13 of 22 that have no magnetic order. Its competing phases and elements may have used any of our builds. Put on one zero, their energies agreed within 0.13 meV per atom in nine of ten, but about one magnetic run in fifty ended in another state."}, "notes": ["The moments are spins alone, and a site's is that within a sphere whose radius is about 0.4 of its atom's shortest bond.", "A label such as S1 counts that element's sites, in the structure's order.", "The values with spin–orbit coupling rest on a further run, with no atom moved and the spins started along c. All the others leave it out.", "Plain r²SCAN's moments in the antiferromagnetic metals that we tested were about right where the measured ones are large, but 1 to 2 μB too high where those are about 2 μB or less. Plain r²SCAN also gives moments, small or large, to many metals that have no magnetic order.", "Without a U, r²SCAN can turn an insulating sulfide or selenide with moments into a metal, as r²SCAN did GaV₄S₈ in our tests, though most such metals had no gap in HSE06 either."], "caution": "Some of these results are doubtful; see the notes after them.", "structure": {"cell": {"a": 12.207, "b": 3.466, "c": 5.962, "beta": 115.46}, "sites": [["Ir", "2a", 0, 0, 0], ["V", "4i", 0.2682, 0, 0.3107], ["S", "4i", 0.1108, 0, 0.4391], ["S", "4i", 0.3679, 0, 0.0219]], "relaxed_in": "r²SCAN", "starting_structure": "a calculated one from the Alexandria database"}, "values": {"magnetic_order": "antiferromagnetic", "kind_of_order_is_decided_in_this_method": true, "net_moment_μB_per_formula_unit": 0.0, "site_moments_μB": {"Ir": [0.03, -0.03], "V": [1.73, -1.73], "S1": [0.03, -0.03]}, "with_spin_orbit": {"sizes_of_spin_moments_μB": {"V": 1.73}}, "without_it_on_the_same_k_points": {"sizes_of_spin_moments_μB": {"V": 1.73}}, "list_of_orders": [{"order": "the ground state's order (spins opposed in half of the V–V pairs at 3.03 Å, half at 3.94 Å, all at 5.11 Å and none at 5.96 Å)", "energy_meV_per_magnetic_atom": -150}, {"order": "spins opposed in half of the V–V pairs at 3.03 Å, half at 3.94 Å, all at 5.11 Å and all at 5.96 Å", "energy_meV_per_magnetic_atom": -142}, {"order": "spins opposed in all of the V–V pairs at 3.03 Å, none at 3.94 Å, all at 5.11 Å and all at 5.96 Å", "energy_meV_per_magnetic_atom": -105}, {"order": "spins opposed in all of the V–V pairs at 3.03 Å, all at 3.94 Å, all at 5.11 Å and none at 5.96 Å", "energy_meV_per_magnetic_atom": -103}, {"order": "parallel spins", "energy_meV_per_magnetic_atom": 0}]}, "ground_state": {"method": "r²SCAN", "program": "dft", "energy_above_hull_meV_per_atom": 79}, "notes_on_the_results": {"notes": ["By their coarse meshes of k-points, the list's energies can be several meV off.", "Spins are opposed in half of the V–V pairs at 3.03 Å and in all at 3.47 Å. The spins form (110) layers 1.5 to 1.8 Å apart, two up and two down.", "This is the lowest state found from 22 collinear starts. The list's distances and energies, per V, are from rougher runs with fewer k-points, on one structure close to the final one. With the two compared states relaxed and with the full k-points, this state lies 109 meV per V below parallel spins. The list leaves out further states, from −18.8 up.", "Parallel spins gain 149 meV per V over the state without moments, to which they first led, when they are relaxed from the opposed order's symmetrised structure and larger moments. That shifts atoms by up to 0.21 Å, and the gain includes any tilts or other moves that come with it. The comparison of the orders is with that state.", "In its magnetic order, a distortion shifts atoms by up to 0.02 Å, which is averaged out in the structure that is given. Before that averaging, V has 6 S at 2.32 to 2.63 Å."]}}